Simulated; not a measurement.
{"formula": "Sc2Ru12P7", "space_group": "P-6", "property": "electron–phonon coupling and superconductivity", "method": {"name": "Harmonic phonons and their coupling to the electrons by linear response in r²SCAN, without spin–orbit coupling, and then the isotropic Eliashberg equations, with an assumed μ* of 0.13, the conventional value (arXiv:cond-mat/9604124), which we take at the phonons' root mean square energy", "program": "dft", "known_error": "In our tests on 39 superconductors it gave 0.3 to 5.5 times the measured transition temperature, and typically 1.3 times, on 20 its λ was typically 1.5 times the value inferred from experiment, and a few metals that hardly superconduct, or don't, got transitions of up to 12 K."}, "notes": ["The mesh of phonons stands for a supercell 12 Å wide. The electrons' smearing of 0.4 eV, with which the phonons were calculated, can hide a weak charge-density wave. For the sums over the Fermi surface, the phonons and their coupling were interpolated onto a much denser mesh.", "Our own script gets the gap at 0 K, which is Δ and not 2Δ, from the isotropic transition by Mitrović's fit, the coherence length from that gap, and the penetration depth from λ and the plasma energy, as means over directions for a crystal without defects."], "caution": "Some of these results are doubtful; see the notes after them.", "values": {"electron_phonon_coupling_lambda": 0.46, "lambda_by_the_element_that_moves": {"Sc": 0.07, "Ru": 0.28, "P": 0.11}, "three_lowest_branches_share_of_lambda_percent": 7, "most_strongly_coupled_share_of_the_zone_that_gives_half_of_lambda_percent": 44, "superconducting_temperature_K": 1.0, "superconducting_temperature_at_other_mu_star_K": {"0.10": 2.0, "0.16": 0.45}, "superconducting_temperature_anisotropic_K": 0.95, "superconducting_temperature_by_mcmillans_formula_K": 1.2, "superconducting_temperature_by_allen_and_dynes_formula_K": 1.2, "superconducting_gap_meV": 0.15, "london_penetration_depth_nm": 120, "coherence_length_nm": 190, "sommerfeld_coefficient_with_phonon_enhancement_mJ_per_K2_per_mol_of_formula_units": 37, "states_of_both_spins_at_fermi_level_per_eV_per_atom": 0.52, "plasma_energy_eV": 2.0, "root_mean_square_fermi_speed_1e6_m_per_s": 0.21, "coupling_weighted_logarithmic_mean_phonon_energy_meV": 23, "coupling_weighted_root_mean_square_phonon_energy_meV": 28, "lambda_times_mean_square_phonon_energy_meV2": 370, "phonon_energy_below_which_half_of_lambda_lies_meV": 21, "highest_phonon_energy_meV": 59}, "structure": {"cell": {"a": 9.29, "c": 3.889}, "sites": [["Sc", "1a", 0, 0, 0], ["Sc", "1d", "1/3", "2/3", 0.5], ["Ru", "3j", 0.0933, 0.4016, 0], ["Ru", "3j", 0.3927, 0.2241, 0], ["Ru", "3k", 0.0594, 0.7791, 0.5], ["Ru", "3k", 0.5445, 0.1254, 0.5], ["P", "1e", "2/3", "1/3", 0], ["P", "3j", 0.0941, 0.643, 0], ["P", "3k", 0.2642, 0.0511, 0.5]], "relaxed_in": "r²SCAN", "starting_structure": "a calculated one from the Materials Project"}, "ground_state": {"method": "r²SCAN", "program": "dft", "energy_above_hull_meV_per_atom": 0, "magnetic_order": "none"}, "notes_on_the_results": {"notes": ["The density of states is averaged over much less than 0.1 eV, and a mean over that range differs from it.", "The anisotropic transition temperature is from equations that let the gap vary over the Fermi surface, and follow the density of states away from the Fermi level. At a quarter of that temperature, the middle 90% of the states at the Fermi level have gaps of 0.125 to 0.155 meV, a spread of 21% of their mean. With a transition under 1 K, that spread is unsure, and isn't among the values.", "With an eighth of the points on the mesh for the Fermi surface, λ comes out within 1%, and the transition within 0.1 K. The density of states on the mesh for the Fermi surface is 6% above the converged one, so λ is probably about as much too high. The figure that is given for the states at the Fermi level is the converged one, and not the mesh's. The phonons' own mesh wasn't refined. At q = (0, 0, 0.5) and q = (0.5, 0, 0.5) in the reciprocal axes of the cell that is given, where a distortion would double the primitive cell, the phonons are merely interpolated, so an instability there could be missed."]}, "run_times": {"this_property": ["r²SCAN single point (21 atoms, 54 k-points): 16 s on 4 vCPUs (Intel Xeon).", "r²SCAN single point (21 atoms, 351 k-points): 33 s on 16 vCPUs (Intel Xeon).", "r²SCAN relaxation (21 atoms, 160 k-points, 3 steps): 18 s on 16 vCPUs (Intel Xeon).", "r²SCAN DFPT electron–phonon coupling with its ground state, Boltzmann resistivity and Eliashberg equations (21 atoms, 324 k-points, 12-point q-mesh, 6,144-point fine k- and q-mesh): 87 min on 60 vCPUs (Intel Xeon).", "Together these used 87 vCPU-hours."]}}